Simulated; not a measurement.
{"formula": "NaCeVO5", "space_group": "C2/c", "property": "orbital make-up of the electronic states", "method": {"name": "r²SCAN, with Löwdin's projections of the states", "program": "our DFT code", "known_error": "In our tests on 61 crystals, our DFT code and VASP agreed within 0.05 eV on a centre and 1 point on a share nine times in ten, but another choice of orbitals often changes a share by 10 to 60% of itself, and typically moves a centre by 0.1 eV, or by 0.3 for an early metal's d and 0.7 for a metal's p."}, "notes": ["Our DFT code projects the states on free atoms' orbitals, made orthogonal by Löwdin's method, and our own script averages over energy, so counts and shares are approximate.", "A shell's centre is the mean energy of the middle 80% of its filled states, over all its element's atoms, and its marks are the means around their 10% and 90% points. Its count includes its share of the bonds, so a formally empty shell has one too.", "What a shell has below the lowest energy that is counted, as in the 2s bands of N, O and F, is left out, so its count can be short.", "Energies are from the valence-band top, and states are counted down to −12 eV. A shell may have gaps between its marks, so its centre is a mean and needn't be a level. Weight in a distant band can pull a mark far out, and the centre too.", "The shares of the highest filled and the lowest empty state are means over any states that are degenerate with them. Those within 0.3 eV can differ, since a flatter band nearby can outweigh that state.", "The rest of the states lies in shells that aren't named, such as most elements' outer s, or in no orbital, as between the atoms. Most metals' empty p shells aren't projected on, so their neighbours' counts and shares take in part of that weight.", "The d shell of Ce is wide enough to take in part of the neighbours' states, so its weight in the filled states can be too high.", "These states are calculated without spin–orbit coupling, which would split Ce 4f.", "The remaining notes are on the crystal's structure and ground state.", "In our tests on thirteen oxides of pentavalent V, the gap in r²SCAN was from 13% narrower than the measured one to 30% wider, and more often wider."], "caution": "The crystal's structure or ground state is in some doubt; see the notes after the results.", "values": {"filled_shells": {"Ce 5d": {"electrons_per_atom": 1.4, "centre_eV": -2.63, "lower_mark_eV": -3.7, "upper_mark_eV": -1.1}, "Ce 4f": {"electrons_per_atom": 0.9, "centre_eV": -1.12, "lower_mark_eV": -2.5, "upper_mark_eV": -0.1}, "V 3d": {"electrons_per_atom": 2.9, "centre_eV": -3.19, "lower_mark_eV": -3.7, "upper_mark_eV": -2.4}, "O 2p": {"electrons_per_atom": 4.7, "centre_eV": -1.94, "lower_mark_eV": -3.4, "upper_mark_eV": -0.6}}, "shares_within_0.3_eV_of_the_valence_band_top_percent": {"O 2p": 67, "Ce 4f": 23, "Ce 5d": 1, "the rest": 8}, "shares_within_0.3_eV_of_the_conduction_band_bottom_percent": {"Ce 4f": 95, "V 3d": 2, "O 2p": 2}, "shares_of_the_highest_filled_state_percent": {"O 2p": 61, "Ce 4f": 30, "the rest": 9}, "shares_of_the_lowest_empty_state_percent": {"Ce 4f": 92, "V 3d": 7, "O 2p": 1}}, "structure": {"cell": {"a": 7.279, "b": 9.37, "c": 7.815, "beta": 112.38}, "sites": [["Na", "4e", 0, 0.3334, 0.25], ["Ce", "4a", 0, 0, 0], ["V", "4e", 0, 0.6725, 0.25], ["O", "4e", 0, 0.0861, 0.25], ["O", "8f", 0.11, 0.2204, 0.638], ["O", "8f", 0.1694, 0.4375, 0.9054]], "relaxed_in": "r²SCAN", "starting_structure": "a calculated one from the Alexandria database"}, "ground_state": {"method": "r²SCAN", "program": "our DFT code", "energy_above_hull_meV_per_atom": 66, "magnetic_order": "none"}, "notes_on_the_results": {"notes": ["The remaining notes are on the crystal's structure and ground state.", "The crystal's relaxation moved far from the starting structure."]}, "run_times": {"this_property": ["Our DFT code, r²SCAN single point with density of states (16 atoms, 100 k-points, 800-point k-mesh for the density of states): 52 s on 16 vCPUs (Intel Xeon)."]}}